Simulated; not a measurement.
{"material": "amorphous Hf₆₄Al₃₆ oxide", "nominal_atomic_percent": {"Al": 12.77, "Hf": 22.7, "O": 64.54}, "how_its_cells_were_made": "The learned potential PET-MAD-S 1.6 cooled 6 melts of about 100 atoms (starting temperature 4200 to 4500 K) at 91 to 98 K/ps, with its pressure corrected to DFT's, to 45% of their starting temperature, and then to 300 K in a few ps. VASP, in r²SCAN+rVV10 without spin, then relaxed each glass's atoms and volume at 0 K. Springs kept the hot anions from pairing. So fast a quench leaves more disorder than a real glass has, and the composition may really crystallise or unmix.", "cell": "Number 6 of 6. One cell's values scatter about the glass's.", "atoms_in_the_cell": {"Al": 12, "Hf": 23, "O": 64}, "structure": {"method": "A learned potential's quench, last relaxed in r²SCAN+rVV10 by our DFT code.", "cubic_cell_side_angstrom": 10.614, "positions_angstrom": {"Al": [[4.02, 8.29, 4.14], [9.29, 7.91, 1.92], [3.09, 6.01, 5.42], [2.2, 5.18, 7.69], [6.87, 5.8, 9.02], [1.54, 4.26, 10.07], [10.59, 5.89, 5.18], [5.36, 4.72, 7.03], [5.96, 7.55, 6.29], [0.84, 6.35, 1.98], [9.02, 5.42, 10.58], [4.45, 3.55, 9.62]], "Hf": [[9.71, 3.97, 7.67], [7.91, 1.07, 8.11], [1.38, 1.09, 6.59], [1.02, 8.91, 4.41], [6.66, 4.11, 1.77], [6.41, 0.1, 4.46], [2.36, 0.83, 9.72], [1.98, 0.98, 2.82], [5.5, 9.14, 9.36], [4.75, 1.77, 1.4], [3.5, 4.93, 2.12], [10.08, 3.64, 2.77], [6.11, 7.46, 1.25], [10.05, 1.98, 0.23], [4.15, 2.98, 4.65], [7.78, 3.61, 5.08], [9.13, 8.92, 6.59], [9.31, 0.81, 4.27], [1.98, 8.55, 8.17], [2.99, 8.69, 1.27], [4.33, 10.54, 6.89], [10.17, 9.57, 9.79], [7.66, 0.24, 1.43]], "O": [[2.67, 9.57, 3.28], [3.14, 0.28, 1.11], [9.6, 3.96, 0.74], [0.5, 2.75, 6.97], [2.43, 9.66, 6.41], [0.62, 0.33, 0.29], [5.87, 3.97, 5.56], [1.57, 8.67, 10.27], [8.12, 4.33, 3.12], [5.46, 3.25, 3.13], [9.1, 9.25, 0.87], [9.26, 2.55, 9.01], [0.32, 10.61, 3.33], [1.41, 5.43, 6.05], [2.58, 6.83, 1.98], [2.38, 1.6, 4.79], [8.6, 0.65, 10.22], [4.91, 9.52, 5.07], [9.05, 1.65, 2.11], [7.25, 5.42, 0.3], [8.11, 0.17, 6.06], [9.99, 6.59, 0.86], [0.26, 7.96, 2.73], [5.33, 5.78, 2.09], [10.6, 8.27, 8.11], [3.05, 1.44, 7.61], [8.05, 2.81, 6.91], [1.61, 4.85, 1.1], [10.33, 7.64, 5.38], [5.75, 0.48, 2.63], [4.16, 1.86, 10.0], [7.52, 8.16, 5.84], [3.65, 4.59, 6.61], [6.69, 2.23, 0.91], [8.62, 9.76, 8.35], [10.53, 10.3, 5.71], [6.03, 0.44, 8.28], [7.45, 1.84, 4.3], [3.25, 4.78, 4.06], [8.63, 5.41, 8.86], [2.77, 6.86, 7.7], [1.31, 2.56, 10.0], [5.25, 8.7, 7.41], [9.86, 2.72, 4.52], [6.31, 6.15, 7.32], [6.57, 7.43, 9.69], [8.07, 10.07, 3.35], [0.8, 2.39, 2.03], [0.25, 5.4, 3.44], [4.63, 3.86, 0.73], [0.89, 0.1, 8.41], [4.73, 6.9, 5.19], [9.22, 4.98, 5.87], [6.35, 9.67, 0.49], [5.78, 4.23, 8.71], [4.32, 8.04, 0.0], [4.74, 8.33, 2.51], [3.3, 2.56, 2.63], [3.56, 9.88, 8.88], [3.05, 4.48, 9.19], [0.66, 4.96, 8.71], [7.7, 7.44, 2.33], [2.45, 7.49, 4.63], [5.07, 1.35, 5.57]]}}, "density": {"method": "The volume that VASP's r²SCAN+rVV10 gave after the learned potential's quench.", "known_error": "It was 4% from the measured density (root mean square) in 45 oxide glasses and dense films.", "g_per_cm3": 7.57}, "thermal_conductivity": {"method": "Calculated by the harmonic theory of Allen and Feldman, in r²SCAN+rVV10 without spin, by our plane-wave PAW DFT code. That relaxed the cell's atoms again at its volume, to 0.003 eV/Å, and found its force constants by perturbation theory, at 500 eV and Γ. They were interpolated to 4×4×4 wavevectors, with the long-ranged forces of the Born charges. A mode's diffusivity sums its couplings to the others by the heat flux, and we gave that sum's delta function a Gaussian's standard deviation of 1.3 meV, which is four spacings of the lower half of the modes. The modes have Bose–Einstein statistics, and the structure is frozen at every temperature. Anharmonicity, the long free paths of sound waves, any electrons' heat and a film's interfaces are left out.", "known_error": "It usually reads low, and it failed its check on films. For about 55 bulk oxide glasses at room temperature, it gave a median 0.8 of the measured value, and 0.65 to 1.1 for eight in ten. About a quarter of those were measured as diffusivities, which we multiplied by our own heat capacities. For 19 oxide and nitride films the median was 0.8 too, but that range was 0.5 to 1.6, and it predicted the changes between one laboratory's films no better than assuming none. In–Zn and In–Ga–Zn oxides read 0.45 to 0.75, and no oxide of Hf or Zr could be checked. Other temperatures are nearly unchecked, and the cold values can be much lower still, as Si₃N₄'s was at 100 K.", "at_300_k_w_per_m_k": 0.841, "along_x_y_and_z_at_300_k_w_per_m_k": [0.854, 0.739, 0.93], "by_temperature_w_per_m_k": {"100 K": 0.359, "150 K": 0.529, "200 K": 0.664, "250 K": 0.766, "300 K": 0.841, "400 K": 0.937, "500 K": 0.992, "600 K": 1.02}}, "dielectric_response": {"method": "Perturbation theory in r²SCAN+rVV10 by our DFT code, on a shifted 2×2×2 mesh, with the ions' part from the harmonic modes at Γ. One soft mode can dominate that part in a cell.", "known_error": "These weren't themselves checked against measurements. In 356 oxide cells both constants were a median 2% above those of a method in VASP, whose static constant erred by about 25% against measured oxides. That one was 1.6 to 1.8 times too high for five of nine films with much La or Zr, and only 0.4 to 0.6 of the four highest measured constants, those of Nb₂O₅, SrTa₂O₆, LaLuO₃ and a bismuth borate.", "electronic_dielectric_constant": 3.81, "static_dielectric_constant": 15.5, "mean_born_charges_e": {"Al": 3.01, "Hf": 4.72, "O": -2.26}}, "run_times": ["r²SCAN+rVV10 relaxation, perturbation theory with a field and Allen–Feldman sums in our DFT code (99 atoms): 690 s on 16 vCPUs (AMD EPYC)."]}